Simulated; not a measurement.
{"formula": "BaCdPF", "space_group": "P4/nmm", "property": "elastic stiffness", "method": {"name": "r²SCAN, from the stresses under strains of about 1% with the atoms relaxed, at 0 K", "program": "dft", "known_error": "In our tests of r²SCAN on semiconductors and insulators without moments, the bulk modulus was typically 6% from the measured one (167 crystals), and the shear modulus 4%, mostly too high (57)."}, "notes": ["The constants are the independent ones, in Voigt's notation, with x along a and y in the plane of a and b.", "The first three moduli are a polycrystal's, as Hill's means of Reuss's and Voigt's bounds, and they give the sound speeds and the Debye temperature. The hydrostatic bulk modulus is a single crystal's, in the limit of zero pressure. The minimum conductivity is Cahill's estimate of what vibrations alone would carry in the same solid fully disordered, at high temperature, and isn't the crystal's.", "An elastically stable crystal can still have unstable vibrations.", "The remaining notes are on the crystal's structure and ground state.", "The gap in r²SCAN is typically 20 to 30% too narrow, by our tests."], "structure": {"origin_choice": 2, "cell": {"a": 4.347, "c": 9.529}, "sites": [["Ba", "2c", 0.25, 0.25, 0.3419], ["Cd", "2a", 0.75, 0.25, 0], ["P", "2c", 0.25, 0.25, 0.831], ["F", "2b", 0.75, 0.25, 0.5]], "relaxed_in": "r²SCAN", "starting_structure": "a calculated one from the Materials Project"}, "values": {"bulk_modulus_GPa": 52.8, "shear_modulus_GPa": 29.2, "young_modulus_GPa": 73.9, "poisson_ratio": 0.27, "elastically_stable": true, "elastic_constants_GPa": {"C11": 112, "C12": 23.5, "C13": 35.4, "C33": 69.8, "C44": 30.3, "C66": 23.7}, "density_g_per_cm3": 5.53, "hydrostatic_bulk_modulus_GPa": 52.0, "bulk_modulus_bounds_GPa": [52.0, 53.5], "shear_modulus_bounds_GPa": [28.3, 30.1], "universal_anisotropy_index": 0.36, "bulk_over_shear_modulus": 1.81, "young_moduli_along_x_y_z_GPa": [93.4, 93.4, 51.3], "linear_compressibilities_along_x_y_z_per_TPa": [4.96, 4.96, 9.29], "longitudinal_sound_speed_km_per_s": 4.07, "transverse_sound_speed_km_per_s": 2.3, "mean_sound_speed_km_per_s": 2.56, "debye_temperature_K": 270, "minimum_lattice_thermal_conductivity_W_per_m_K": 0.61}, "ground_state": {"method": "r²SCAN", "program": "dft", "energy_above_hull_meV_per_atom": 0, "magnetic_order": "none"}, "run_times": {"this_property": ["r²SCAN relaxation in a fixed cell for the elastic constants, 2 runs (8 atoms, 100 k-points, 4 steps): 11 to 13 s each on 16 vCPUs (AMD EPYC).", "r²SCAN relaxation in a fixed cell for the elastic constants, 2 runs (8 atoms, 100 k-points, 3 steps): 17 to 18 s each on 4 vCPUs (AMD EPYC).", "Together these used 8.7 vCPU-minutes."]}}